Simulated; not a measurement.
{"formula": "C12H8O2", "space_group": "P2_1/c", "property": "refractive index and optical absorption", "method": {"name": "r²SCAN+rVV10 by independent particles, moved to HSE06's gap, without excitons, local fields, phonons or spin–orbit coupling", "program": "dft", "known_error": "In our tests on three crystals of molecules or rare-gas atoms the refractive index was 6 to 9% too high, partly because their relaxed cells are denser than the measured ones."}, "notes": ["Local fields, which are strong in a molecule or a molecular ion, would lower the index most along its bonds, and can halve the birefringence, though they hardly changed a carbonate's.", "The onsets rest on HSE06's gap, which is too narrow in such crystals, and leave out excitons, which lower a real edge and so take back much of that error, or reverse it. In our two tests, that gap lay 0.3 and 0.4 eV above the measured edge of absorption."], "caution": "The crystal's structure or ground state is in some doubt; see the notes after the results.", "structure": {"cell": {"a": 3.66, "b": 11.792, "c": 9.41, "beta": 89.71}, "sites": [["C", "4e", 0.0752, 0.1227, 0.1958], ["C", "4e", 0.1757, 0.1903, 0.3189], ["C", "4e", 0.1759, 0.0031, 0.1997], ["C", "4e", 0.3321, 0.5429, 0.8162], ["C", "4e", 0.3424, 0.1439, 0.4326], ["C", "4e", 0.4209, 0.0243, 0.4395], ["H", "4e", 0.1089, 0.2202, 0.8173], ["H", "4e", 0.1166, 0.5477, 0.6064], ["H", "4e", 0.3888, 0.6329, 0.8171], ["H", "4e", 0.4155, 0.1988, 0.5198], ["O", "4e", 0.0925, 0.6643, 0.4059]], "relaxed_in": "r²SCAN+rVV10", "starting_structure": "a measured one from the Crystallography Open Database"}, "values": {"refractive_index_at_long_wavelengths": 2.38, "electronic_permittivity": 6.18, "refractive_index_at_589_nm": 4.4, "refractive_index_at_589_nm_by_polarisation": {"at 33° from a": 1.93, "along b": 3.41, "at 33° from c": 7.72}, "birefringence_at_long_wavelengths": 1.705, "birefringence_at_589_nm": 5.784, "abbe_number": null, "onset_of_direct_absorption_at_1_per_μm_eV": 1.86, "onset_above_band_gap_eV": 0.3, "onset_of_direct_absorption_at_10_per_μm_eV": 2.01, "direct_absorption_at_589_nm_per_μm": 49, "efficiency_of_an_ideal_solar_cell_0.5_μm_thick_by_direct_absorption_percent": 20.9}, "ground_state": {"method": "r²SCAN+rVV10", "program": "dft", "energy_above_hull_meV_per_atom": 276, "magnetic_order": "none"}, "notes_on_the_results": {"notes": ["Every transition is moved up by 0.70 eV, which makes the least direct gap 1.71 eV, as in HSE06. The band gap in HSE06 is 1.55 eV, and without phonons nothing is absorbed between the two.", "The transition across r²SCAN+rVV10's least direct gap, at Γ, is weak: its Kane energy 2|p|²/m is 0.02 eV, as a mean over polarisations. That is summed over the 2 transitions within about 0.03 eV of the lowest. The first transition at that point whose mean Kane energy is 1 eV or more lies 0.38 eV higher.", "Some polarisation reaches 1 per μm at 1.84 eV, and at 2.13 eV all of them do, a spread of 0.29 eV. The first polarisation lies at 37° from c and the last at 42° from a, 85° apart.", "Up to 9 eV, the mean ε₂, smoothed by 0.1 eV, has peaks of 20 at 2.2 eV, 3.0 at 6.0 eV and 1.9 at 7.9 eV.", "Light of 589 nm lies above the direct gap, so the index there is the real part of a complex one, which we haven't tested and which can change fast with the wavelength. The mean index doesn't rise from 656 nm to 486, where it is 3.65 and 2.12, so it has no Abbe number.", "The mean indices, the absorption, its onsets and the efficiency are from n and k averaged over the three principal polarisations, whose permittivities are the eigenvalues of the complex tensor. The electronic permittivity is the mean of those eigenvalues in the static limit, and so needn't be the mean index squared. At 589 nm the three polarisations have indices of 2.03, 3.41 and 7.74, and coefficients 4πk/λ of 2.1, 37 and 109 per μm. The principal polarisations aren't all linear here, so their indices differ from those of linear ones, which give the birefringence. The onsets that are given for single polarisations are for linear ones, which needn't be these. Where the polarisations differ much, a real film or powder can be far from their mean, depending on its grains' size and orientation.", "Sunlight (AM1.5G) offers 27.1 mA/cm² above the band gap of 1.55 eV, of which a film 500 nm thick on a mirror, with no reflection at its front, absorbs 18.2 by direct transitions. With only the radiative loss of a perfect absorber with that gap, a film's efficiency would be 20.9%.", "At photon energies where a polarisation has a negative ε₁ and an ε₂ under 0.05, it reflects light and hardly absorbs it, so its k counts as zero in the absorption, the onsets and the efficiency.", "The remaining notes are on the crystal's structure and ground state.", "Another structure of this formula, one from the Materials Project in space group Pbcn, whose strongest bonds, judged by their lengths, form chains, lies 27 meV per atom below the crystal.", "In our tests on crystals of molecules, so narrow a gap in r²SCAN+rVV10 was typically 25 to 40% narrower than HSE06's, which may itself be too narrow."]}, "run_times": {"this_property": ["HSE06 single point with band energies (44 atoms, 48 k-points, bands at 7 k-points): 42 s on 32 vCPUs (Intel Xeon).", "r²SCAN+rVV10 single point with independent-particle optics (44 atoms, 80 k-points, 20-point k-mesh for the optics, 170 bands, k·p interpolation between the k-points): 24 s on 16 vCPUs (AMD EPYC).", "r²SCAN+rVV10 single point with independent-particle optics (44 atoms, 80 k-points, 1 k-point for the optics, 53 empty bands): 22 s on 16 vCPUs (AMD EPYC).", "Together these used 35 vCPU-minutes."]}}